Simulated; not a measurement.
{"material": "amorphous Sb₄₉Ge₂₀Te₃₁", "family": "selector and phase-change alloys", "design": {"base": "Sb", "second": "Ge", "second_percent": 20, "third": "Te", "third_percent": 31, "fourth": null, "fourth_percent": 0}, "nominal_atomic_percent": {"Ge": 20.0, "Sb": 49.0, "Te": 31.0}, "method": "One cell of this glass, which learned potentials quenched from the melt and DFT then relaxed. One cell's values scatter about the glass's. The melts were cooled under a load, which was chosen to bring six trial glasses near their measured densities. So fast a quench leaves more disorder than a real glass has, and the composition may really crystallise or unmix. VASP then calculated the cells in r²SCAN+rVV10 at one k-point, without spin. A cell counts as relaxed if no force is over 0.15 eV/Å. A learned potential proposes how the ions follow a strain or a field, and directions in which it slides are pinned. That can leave one cell's modulus a fifth too high. The moduli are Voigt's averages, an upper bound. Neighbours are counted within 0.4 Å of the sum of their covalent radii but not across four-membered rings, and their means are over the atoms. The mean bond length averages each kind of bond's median. The formation energy is from the elements' crystals and molecules, whose runs had their own cutoff and k-meshes, with no correction. The electrons' responses are plain r²SCAN's. The spectrum is of independent electrons on a finer mesh, with the empty bands raised by HSE06's shift. Tauc's line is fitted where α is 100,000 to 400,000 per cm. The index is at 1550 nm, from that spectrum alone. The index leaves out the defects' absorption, below the Tauc gap or under 0.25 eV in r²SCAN. A nearly gapless cell's index can be a fifth from the others'.", "check_against_measurements": {"summary": "Against measurements on chalcogenide films and glasses, this method's mean error, and its root-mean-square error in a change, were: density 3% low and 4% (32 cases, and 1 with no value); Young's modulus 14% low and 20% (32 cases); index 7% high and 11% (18 cases); dielectric constant κ 4% high and 24% (8 cases, and 2 with no value); Tauc gap 22% low and 29% (27 cases). Over amorphous materials of all sorts, they were 1% high and 2% for 50 bond lengths, and 1% high and 13% for 53 coordination numbers. Between like materials the Tauc gap did no better than predicting no change. There were too few cases to judge dielectric constant κ. No formation energy or thermal conductivity was compared.", "properties": {"density": {"bar": "met", "least_change_taken_as_resolved": "10%"}, "Young's modulus": {"bar": "missed, with an error in a change of 20%, against a bar of 13% and 44% for predicting no change", "least_change_taken_as_resolved": "22%"}, "refractive index": {"bar": "missed, with an error in a change of 11%, against a bar of 3.5% and 22% for predicting no change", "least_change_taken_as_resolved": "13%"}, "mean bond length": {"bar": "missed, with an error in a change of 2.7% among films, against a bar of 2% and 22% for predicting no change", "least_change_taken_as_resolved": "4%"}, "mean coordination number": {"bar": "missed, with an error in a change of 13% (15% among films), against a bar of 10% and 69% for predicting no change", "least_change_taken_as_resolved": "17%"}}, "failed": {"Tauc gap, between like materials": "an error in a change of 29%, against a bar of 9% and 24% for predicting no change"}}, "atoms_in_the_cell": {"Ge": 20, "Sb": 50, "Te": 32}, "density_g_per_cm3": 5.892, "youngs_modulus_gpa": 27.303, "mean_coordination": 3.059, "mean_bond_length_angstrom": 2.812, "formation_energy_ev_per_atom": 0.088, "refractive_index": 5.619, "bulk_modulus_gpa": 22.037, "shear_modulus_gpa": 10.554, "hse06_gap_between_levels_at_gamma_ev": 0.501, "failures": ["It gave no response to a field. Its gap in r²SCAN is under 0.25 eV, which is too narrow for a finite field."], "structure_from_the_learned_potential": {"cubic_cell_side_angstrom": 14.754, "positions_angstrom": {"Ge": [[1.984, 7.266, 9.868], [14.182, 13.739, 4.329], [6.528, 1.71, 9.703], [7.389, 14.734, 13.22], [7.198, 4.312, 5.104], [10.462, 10.343, 4.318], [1.791, 7.617, 4.147], [2.349, 12.986, 2.073], [4.836, 9.37, 10.905], [1.63, 8.85, 6.322], [5.425, 5.934, 5.697], [5.076, 5.616, 13.824], [4.051, 12.234, 13.321], [14.752, 8.481, 10.831], [4.203, 4.967, 7.715], [5.564, 13.637, 11.952], [0.481, 5.777, 13.026], [10.211, 14.35, 0.293], [12.094, 11.149, 10.354], [6.286, 4.002, 8.805]], "Sb": [[2.586, 3.549, 3.825], [0.259, 9.797, 13.145], [14.419, 2.947, 5.717], [8.426, 3.578, 0.863], [4.306, 9.603, 6.881], [8.913, 9.944, 0.742], [13.538, 4.469, 9.341], [2.997, 2.601, 14.702], [5.951, 4.88, 1.624], [3.877, 6.065, 3.572], [5.885, 12.446, 7.571], [11.423, 10.811, 1.857], [14.213, 4.234, 1.744], [6.625, 8.332, 5.673], [3.57, 2.578, 6.363], [14.357, 0.385, 0.285], [4.699, 7.626, 8.917], [3.32, 11.181, 3.805], [13.375, 8.69, 7.007], [13.183, 8.551, 3.116], [5.304, 10.089, 14.282], [11.122, 3.576, 13.965], [9.421, 3.763, 3.62], [14.346, 10.45, 9.062], [1.645, 12.188, 12.152], [10.397, 2.419, 7.875], [11.794, 2.574, 10.523], [2.611, 14.483, 6.048], [8.433, 4.772, 7.469], [13.495, 7.666, 0.295], [1.666, 0.495, 12.944], [4.809, 2.369, 2.412], [10.217, 4.835, 11.527], [5.951, 8.682, 2.885], [1.257, 2.935, 9.204], [10.069, 12.969, 7.445], [11.248, 0.433, 5.961], [11.149, 7.501, 8.589], [7.633, 7.313, 8.81], [4.23, 0.853, 10.765], [2.86, 10.942, 9.818], [7.854, 0.788, 0.989], [12.581, 6.754, 11.036], [7.027, 11.349, 2.426], [8.365, 7.33, 1.96], [6.106, 1.881, 5.164], [3.537, 13.532, 8.743], [12.18, 4.417, 6.818], [12.396, 11.116, 13.039], [7.195, 9.732, 12.104]], "Te": [[9.039, 1.002, 4.153], [11.274, 8.488, 13.298], [0.956, 6.471, 7.565], [8.272, 11.6, 4.944], [5.038, 13.383, 4.733], [0.094, 12.368, 0.942], [2.358, 4.897, 11.096], [7.142, 12.247, 10.384], [4.15, 13.999, 0.479], [7.356, 0.311, 7.651], [6.733, 5.528, 10.875], [9.955, 9.829, 9.612], [2.258, 5.375, 0.335], [11.202, 13.511, 2.53], [7.535, 7.027, 13.909], [14.388, 0.304, 6.86], [1.134, 11.814, 5.511], [12.874, 2.268, 3.449], [5.329, 2.767, 13.15], [8.493, 1.617, 11.466], [3.513, 8.321, 12.938], [12.158, 11.352, 6.097], [11.626, 5.551, 1.219], [13.999, 3.391, 13.287], [14.392, 6.026, 4.131], [0.207, 0.65, 10.51], [9.025, 12.614, 13.489], [11.583, 13.619, 9.722], [1.38, 9.078, 2.047], [1.552, 0.409, 3.26], [12.196, 14.703, 13.273], [10.538, 7.763, 4.576]]}}, "structure_relaxed_by_dft": {"cubic_cell_side_angstrom": 14.852, "positions_angstrom": {"Ge": [[1.907, 7.381, 9.919], [14.283, 13.38, 4.317], [6.699, 1.769, 9.715], [7.567, 14.737, 13.254], [7.698, 5.175, 5.12], [10.529, 10.423, 4.302], [1.861, 7.452, 4.134], [2.317, 13.298, 2.088], [4.595, 9.568, 11.076], [1.584, 8.738, 6.294], [5.512, 6.125, 5.886], [4.732, 5.465, 13.868], [3.931, 12.555, 13.354], [14.753, 8.6, 10.812], [4.298, 5.041, 7.866], [5.601, 13.829, 12.01], [0.714, 5.685, 13.107], [10.276, 14.308, 0.302], [11.996, 11.186, 10.395], [6.463, 4.153, 8.951]], "Sb": [[2.95, 3.414, 4.217], [0.151, 9.937, 13.133], [14.74, 2.502, 6.181], [8.59, 3.426, 0.663], [4.148, 9.763, 7.048], [8.918, 9.355, 0.808], [13.727, 4.466, 9.278], [2.978, 2.305, 0.171], [6.158, 4.866, 1.508], [4.074, 5.971, 3.621], [5.992, 12.471, 7.692], [11.495, 10.917, 1.819], [14.115, 4.217, 1.945], [6.571, 8.617, 6.015], [4.222, 2.518, 6.648], [14.46, 0.389, 0.022], [4.519, 7.786, 9.083], [3.478, 11.538, 3.773], [13.483, 8.844, 7.038], [13.621, 9.021, 2.621], [4.965, 10.353, 14.443], [11.33, 3.494, 13.983], [10.003, 3.638, 3.258], [14.348, 10.661, 9.12], [1.51, 12.632, 12.266], [10.46, 2.48, 7.877], [11.968, 2.509, 10.438], [2.628, 14.731, 6.238], [8.634, 5.098, 7.701], [13.845, 7.78, 14.834], [1.436, 0.759, 12.562], [5.041, 2.349, 2.458], [10.413, 4.764, 11.55], [6.014, 8.597, 3.226], [1.229, 2.799, 8.858], [9.865, 13.081, 7.522], [11.179, 0.355, 6.016], [11.369, 7.436, 8.631], [7.498, 7.441, 9.195], [4.343, 0.982, 10.799], [2.648, 11.297, 9.912], [7.882, 0.663, 0.973], [12.777, 6.637, 11.098], [7.004, 11.138, 2.216], [8.432, 7.043, 2.812], [6.663, 2.698, 4.953], [3.704, 13.718, 8.809], [12.433, 4.221, 6.696], [12.294, 11.107, 13.093], [6.97, 9.81, 12.415]], "Te": [[8.89, 1.053, 4.111], [11.399, 8.367, 13.418], [1.145, 6.376, 7.576], [8.358, 11.835, 4.626], [4.929, 13.837, 4.773], [0.28, 12.482, 0.713], [2.591, 5.178, 11.231], [7.045, 12.269, 10.424], [4.243, 14.21, 0.547], [7.414, 0.246, 7.667], [6.977, 5.496, 11.175], [9.966, 9.617, 9.716], [2.358, 5.189, 0.418], [11.632, 13.619, 2.474], [7.074, 7.573, 14.337], [13.998, 14.654, 6.807], [1.398, 11.915, 5.661], [12.531, 2.225, 3.197], [5.227, 2.687, 13.376], [8.559, 1.692, 11.572], [3.278, 8.47, 13.105], [12.098, 11.357, 6.224], [11.719, 5.557, 1.106], [14.194, 3.341, 13.113], [14.464, 5.965, 4.195], [0.107, 0.481, 10.016], [8.98, 12.5, 13.712], [11.202, 13.645, 9.928], [1.588, 9.196, 2.151], [1.232, 0.45, 3.373], [12.195, 14.705, 13.282], [10.361, 7.893, 4.857]]}}, "run_times": ["melt and quench on a learned NEP in LAMMPS, and an anneal on PET-MAD-S 1.6, 6 runs (98 to 102 atoms): 738 to 1,216 s each on 4 vCPUs (AMD EPYC, Intel Xeon).", "r²SCAN+rVV10 relaxation in VASP, 6 runs (98 to 102 atoms): 619 to 2,013 s each on 16 vCPUs (AMD EPYC).", "a step, with no result, 4 runs: 93 to 7,977 s each on 16 vCPUs (AMD EPYC).", "r²SCAN+rVV10 elastic constants in VASP, 6 runs (98 to 102 atoms): 869 to 1,778 s each on 16 vCPUs (AMD EPYC, Intel Xeon).", "HSE06 levels in VASP, 4 runs (98 to 102 atoms): 178 to 218 s each on 16 vCPUs (AMD EPYC).", "r²SCAN optical spectrum in VASP, 4 runs (98 to 102 atoms): 449 to 730 s each on 16 vCPUs (AMD EPYC)."]}